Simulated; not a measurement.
{"material": "amorphous Si₉₃N₇ at 2.479 g/cm³", "nominal_atomic_percent": {"N": 7.0, "Si": 93.0}, "how_its_cells_were_made": "Learned potentials (NEPs) cooled 6 melts of about 101 atoms (starting temperature 2000 to 2200 K) at 3.5 to 60 K/ps, at the stated density. Of several coolings of each, the amorphous one of lowest energy was annealed by the learned potential PET-MAD. The amorphous ones were 6 from NEP89. VASP, in r²SCAN+rVV10 without spin, then relaxed each glass's atoms at 0 K. Springs hindered gas molecules from forming while it was hot. The density is an input. So fast a quench leaves far more dangling bonds than a real film has, and the composition may really crystallise or unmix.", "cell": "Number 6 of 6. One cell's values scatter about the glass's.", "atoms_in_the_cell": {"N": 6, "Si": 92}, "structure": {"method": "A learned potential's quench, last relaxed in r²SCAN+rVV10 by our DFT code.", "cubic_cell_side_angstrom": 12.135, "positions_angstrom": {"N": [[9.75, 0.2, 0.19], [0.18, 3.98, 0.24], [4.39, 11.12, 6.48], [4.42, 1.75, 6.89], [6.92, 0.58, 0.53], [1.01, 6.35, 10.69]], "Si": [[8.29, 6.59, 4.8], [7.54, 5.48, 2.88], [3.39, 11.86, 3.51], [0.34, 10.26, 3.22], [5.29, 0.45, 6.13], [10.06, 3.69, 5.5], [8.71, 5.21, 6.64], [11.26, 11.74, 6.3], [12.0, 6.07, 3.74], [9.3, 4.68, 1.69], [11.18, 1.71, 2.82], [5.12, 2.77, 8.12], [6.36, 2.08, 11.92], [2.05, 1.14, 4.73], [8.93, 1.95, 8.61], [4.04, 11.67, 9.84], [4.78, 3.16, 1.03], [6.59, 10.76, 3.11], [8.51, 1.16, 0.99], [9.92, 8.58, 0.82], [10.08, 8.57, 8.44], [1.59, 6.69, 5.18], [3.36, 8.57, 12.02], [12.03, 0.22, 9.72], [4.02, 8.22, 8.22], [8.37, 9.35, 7.16], [4.76, 10.37, 8.03], [11.73, 3.35, 7.14], [1.76, 9.1, 4.82], [3.14, 4.01, 9.17], [11.39, 0.72, 0.64], [0.64, 9.95, 6.72], [3.31, 7.01, 1.66], [7.96, 9.61, 12.12], [6.5, 3.94, 4.29], [4.86, 2.7, 3.25], [1.38, 8.09, 10.77], [0.64, 11.01, 1.01], [4.54, 5.45, 10.44], [7.59, 0.69, 6.68], [12.12, 5.7, 12.01], [2.08, 0.45, 8.99], [9.96, 2.98, 10.44], [10.9, 10.33, 9.84], [6.93, 8.04, 5.96], [0.02, 0.22, 4.28], [8.22, 6.46, 10.4], [2.73, 12.04, 1.23], [2.52, 3.17, 3.64], [6.52, 5.32, 9.27], [5.5, 0.57, 3.82], [11.1, 1.26, 7.87], [9.03, 11.14, 5.93], [5.57, 6.67, 7.29], [9.83, 6.34, 0.1], [2.78, 2.16, 0.46], [5.08, 5.55, 5.25], [1.46, 3.88, 1.47], [1.13, 6.26, 1.82], [8.42, 3.29, 0.02], [8.13, 2.37, 5.05], [4.75, 7.77, 10.37], [7.0, 8.48, 10.38], [1.94, 3.73, 7.03], [2.91, 4.82, 5.22], [10.9, 4.0, 3.33], [8.82, 10.99, 3.64], [4.96, 7.1, 3.31], [11.82, 9.37, 11.74], [2.04, 2.31, 10.39], [10.34, 9.33, 3.01], [0.84, 6.8, 7.35], [9.6, 6.32, 8.57], [6.36, 11.08, 0.82], [5.64, 1.3, 9.87], [12.03, 2.49, 11.4], [5.61, 9.05, 4.33], [6.94, 10.16, 8.7], [8.97, 1.13, 3.22], [0.97, 5.43, 9.22], [10.99, 4.53, 9.02], [9.15, 11.32, 11.03], [1.73, 8.65, 8.44], [11.29, 8.18, 6.58], [6.42, 6.91, 1.45], [7.34, 3.65, 7.87], [7.64, 0.14, 9.42], [2.68, 1.5, 6.95], [10.35, 7.57, 4.52], [3.79, 10.18, 5.08], [4.74, 5.42, 0.62], [4.17, 10.78, 12.04]]}}, "density": {"method": "It's an input.", "g_per_cm3": 2.48}, "pressure": {"method": "The static pressure at that density, in r²SCAN+rVV10 by our DFT code.", "known_error": "It was within 1.5 GPa of VASP's in 19 films. It depends on the quench, and isn't a prediction of a deposited film's stress.", "gpa": 2.8}, "thermal_conductivity": {"method": "Calculated by the harmonic theory of Allen and Feldman, in r²SCAN+rVV10 without spin, by our plane-wave PAW DFT code. That relaxed the cell's atoms again at its volume, to 0.003 eV/Å, and found its force constants by perturbation theory, at 500 eV and the k-point (¼, ¼, ¼). They were interpolated to 4×4×4 wavevectors. The long-ranged forces of the Born charges are left out in this cell, where the filled and empty levels at that k-point, which may be a defect's, lie within 0.5 eV, and the levels there are smeared by 0.05 eV. A mode's diffusivity sums its couplings to the others by the heat flux, and we gave that sum's delta function a Gaussian's standard deviation of 1.2 meV, which is four spacings of the lower half of the modes. The modes have Bose–Einstein statistics, and the structure is frozen at every temperature. Anharmonicity, the long free paths of sound waves, any electrons' heat and a film's interfaces are left out.", "known_error": "It failed its check, and can read far too low. For 17 films of silicon nitride, silicon and carbon at room temperature, it gave a median 0.7 of the measured value, and 0.4 to 1.0 for eight in ten. It told them apart no better than one constant does. Hydrogenated silicon came out at a third of the measured value, and a bulk diamond-like carbon at under a tenth. Three carbon films read 0.8 to 1.5 at room temperature, and 0.4 to 0.9 at 100 K.", "cautions": ["Some of these results are doubtful; see the notes after them."], "at_300_k_w_per_m_k": 0.777, "along_x_y_and_z_at_300_k_w_per_m_k": [0.758, 0.771, 0.803], "by_temperature_w_per_m_k": {"100 K": 0.456, "150 K": 0.605, "200 K": 0.692, "250 K": 0.745, "300 K": 0.777, "400 K": 0.814, "500 K": 0.833, "600 K": 0.843}, "notes_on_the_results": {"cautions": ["In this cell, halving or doubling the Gaussian changes the value at 300 K by 10%.", "In this cell, halving or doubling the Gaussian changes the value at 100 K by 16%."]}}, "run_times": ["r²SCAN+rVV10 relaxation, perturbation theory and Allen–Feldman sums in our DFT code (98 atoms): 650 s on 16 vCPUs (AMD EPYC)."]}